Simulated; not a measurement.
{"formula": "CsCu2I3", "space_group": "Cmcm", "property": "relaxed structure and ground state", "method": {"name": "LDA", "program": "dft", "in_general": "The crystal is relaxed with density functional theory in a plane-wave PAW code, using LDA, the local density approximation, with spin. DFT starts from a learned potential's guess (PET-MAD or PET-OMat) where that lies near the starting structure, and from the starting structure too where the guess goes far. A few collinear magnetic orders are tried wherever a moment survives, and the relaxation keeps the starting symmetry unless such an order lowers it. All this is at 0 K, for perfectly ordered crystals, without zero-point energy, spin–orbit coupling, a Hubbard U or long-range dispersion forces.", "caveats": ["Spin–orbit coupling, which is left out, may narrow this gap. In our tests on 207 iodides, pooled over methods from PBE and r²SCAN to hybrids and G₀W₀, it took 0.2 eV off the gap in the median, and up to 0.5.", "Its PAW files were made for PBE, and in tests two programs' LDA formation energies typically differed by 0.01 eV per atom, and by 0.02 in oxides."]}, "structure": {"cell": {"a": 9.928, "b": 12.659, "c": 5.959}, "sites": [["Cs", "4c", 0, 0.1617, 0.25], ["Cu", "8e", 0.3701, 0, 0], ["I", "4c", 0, 0.6325, 0.25], ["I", "8g", 0.221, 0.8821, 0.25]], "relaxed_in": "LDA", "starting_structure": "a measured one from the Crystallography Open Database", "before_relaxation": {"space_group": "Cmcm", "cell": {"a": 10.548, "b": 13.172, "c": 6.097}, "sites": [["Cs", "4c", 0, 0.1722, 0.25], ["Cu", "8e", 0.351, 0, 0], ["I", "4c", 0, 0.6204, 0.25], ["I", "8g", 0.217, 0.881, 0.25]]}}, "values": {"volume_Å3_per_atom": 31.2, "density_g_per_cm3": 5.68, "formation_energy_eV_per_atom": -0.608, "band_gap_eV": 1.88, "least_direct_gap_eV": 1.88, "magnetic_order": "none"}, "measured": ["Measured at an unlisted temperature: a = 10.548 Å, b = 13.172 Å and c = 6.097 Å (Jiang et al., RSC Advances, 2023; COD 7246302). The relaxed volume is 11.6% smaller. In the measured cell, the relaxed fractional coordinates put every atom within 0.21 Å of its measured place. One Cu atom's 3 nearest Cu in the measured crystal lie at a mean of 3.08 Å, and in the relaxed one the same atoms lie at a mean of 2.85 Å. Either the calculation or the measurement may be at fault, since published coordinates are often much less sure than the cell."], "notes_on_the_results": {"notes": ["Relaxed CsCu₂I₃: space group Cmcm, 12 atoms in the primitive cell, 31.20 Å³ per atom, 5.68 g/cm³", "Neighbours: Cs has 10 I at 3.74 to 4.16 Å [2 more I at 4.98 Å]. Cu has 4 I (2 at 2.58 and 2 at 2.59 Å) and 3 Cu (1 at 2.58 and 2 at 2.98 Å) [CuI₄ tetrahedron, angles 104 to 120°]. I1 has 4 Cu at 2.59 Å and 2 Cs at 3.96 Å. I2 has 2 Cu at 2.58 Å (71° apart) and 4 Cs (2 at 3.74, 1 at 3.93 and 1 at 4.16 Å).", "DFT ends in this structure both from the starting structure and from a learned potential's guess.", "Formation energy: −0.608 eV per atom, from bcc Cs (space group Im-3m), fcc Cu (space group Fm-3m) and solid I₂ (space group Cmce).", "Magnetism: no moments survive from a start with parallel spins.", "Band gap (LDA): 1.88 eV, direct, at Γ. Spin–orbit coupling, which is left out, may narrow this gap. In our tests on 207 iodides, pooled over methods from PBE and r²SCAN to hybrids and G₀W₀, it took 0.2 eV off the gap in the median, and up to 0.5."]}, "run_times": {"this_calculation": ["LDA single point, 3 runs (12 atoms): from 9 s (24 k-points, spin-polarised) to 11 s (120 k-points) on 4 vCPUs (AMD EPYC), summing to 29 s.", "LDA relaxation, 2 runs (12 atoms): 16 s (16 k-points, 8 steps) and 21 s (24 k-points, 6 steps) on 4 vCPUs.", "LDA single point with band energies, 2 runs (12 atoms, 32 k-points): 7 s (bands at 5 k-points) and 17 s (bands at 70 k-points) on 4 vCPUs (AMD EPYC).", "Together these used 6.0 vCPU-minutes."]}}